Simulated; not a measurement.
{"formula": "BaZnOSe", "space_group": "Cmcm", "property": "orbital make-up of the electronic states", "method": {"name": "r²SCAN, with Löwdin's projections of the states", "program": "our DFT code", "known_error": "In our tests on 61 crystals, our DFT code and VASP agreed within 0.05 eV on a centre and 1 point on a share nine times in ten, but another choice of orbitals often changes a share by 10 to 60% of itself, and typically moves a centre by 0.1 eV, or by 0.3 for an early metal's d and 0.7 for a metal's p."}, "notes": ["Our DFT code projects the states on free atoms' orbitals, made orthogonal by Löwdin's method, and our own script averages over energy, so counts and shares are approximate.", "A shell's centre is the mean energy of the middle 80% of its filled states, over all its element's atoms, and its marks are the means around their 10% and 90% points. Its count includes its share of the bonds, so a formally empty shell has one too.", "What a shell has below the lowest energy that is counted, as in the 2s bands of N, O and F, is left out, so its count can be short.", "In our tests against measurement (in arXiv:1505.05245 and arXiv:2007.11150), r²SCAN put the d states of Zn and Cd 1.6 to 3.2 eV too high.", "Energies are from the valence-band top, and states are counted down to −12 eV, or −17 for Ba 5p and Zn 3d. A shell may have gaps between its marks, so its centre is a mean and needn't be a level. Weight in a distant band can pull a mark far out, and the centre too.", "The shares of the highest filled and the lowest empty state are means over any states that are degenerate with them. Those within 0.3 eV can differ, since a flatter band nearby can outweigh that state.", "The empty d shell of Ba is projected on for the shares, and not for the counts.", "The d shell of Ba is wide enough to take in part of the neighbours' states, so its weight in the filled states can be too high.", "These states are calculated without spin–orbit coupling, which would split Ba 5p and Se 4p.", "The remaining notes are on the crystal's structure and ground state.", "The gap of an oxide of Zn, Cd, In or tetravalent Sn in r²SCAN is often half the real one."], "caution": "Some of these results are doubtful; see the notes after them.", "values": {"filled_shells": {"Ba 5p": {"electrons_per_atom": 5.9, "centre_eV": -12.26, "lower_mark_eV": -12.9, "upper_mark_eV": -11.6}, "Zn 3d": {"electrons_per_atom": 9.9, "centre_eV": -6.12, "lower_mark_eV": -6.6, "upper_mark_eV": -4.8}, "O 2p": {"electrons_per_atom": 5.4, "centre_eV": -2.51, "lower_mark_eV": -5.7, "upper_mark_eV": -1.2}, "Se 4p": {"electrons_per_atom": 5.2, "centre_eV": -1.91, "lower_mark_eV": -4.3, "upper_mark_eV": -0.8}}, "shares_within_0.3_eV_of_the_valence_band_top_percent": {"Se 4p": 74, "O 2p": 16, "Zn 3d": 4, "Ba 5d": 3, "the rest": 3}, "shares_within_0.3_eV_of_the_conduction_band_bottom_percent": {"Ba 5d": 51, "Se 4p": 5, "O 2p": 1, "Zn 3d": 1, "the rest": 44}, "shares_of_the_highest_filled_state_percent": {"Se 4p": 73, "O 2p": 18, "Zn 3d": 5, "Ba 5d": 3, "the rest": 2}, "shares_of_the_lowest_empty_state_percent": {"Ba 5d": 10, "Se 4p": 4, "the rest": 86}}, "structure": {"cell": {"a": 4.081, "b": 13.257, "c": 6.187}, "sites": [["Ba", "4c", 0, 0.3977, 0.25], ["Zn", "4c", 0, 0.0932, 0.25], ["O", "4a", 0, 0, 0], ["Se", "4c", 0, 0.6934, 0.25]], "relaxed_in": "r²SCAN", "starting_structure": "a calculated one from the Open Quantum Materials Database"}, "ground_state": {"method": "r²SCAN", "program": "our DFT code", "energy_above_hull_meV_per_atom": 25, "magnetic_order": "none"}, "notes_on_the_results": {"notes": ["The highest energy at which Ba 5p holds most of the states is −11.42 eV, and the next band begins 4.65 eV above that.", "The rest of the states lies in shells that aren't named, such as most elements' outer s, or in no orbital, as between the atoms. At the conduction-band bottom it is so large that the named shells are a poor description. Most metals' empty p shells aren't projected on, so their neighbours' counts and shares take in part of that weight.", "The remaining notes are on the crystal's structure and ground state.", "The crystal's relaxation began in space group Pnma with 16 atoms in the primitive cell, and ended within 0.03 Å of the higher symmetry of space group Cmcm."]}, "run_times": {"this_property": ["Our DFT code, r²SCAN single point with density of states, 2 runs (8 atoms, 196 k-points, 1,764-point k-mesh for the density of states): 14 to 18 s each on 16 vCPUs (AMD EPYC).", "Of these, the runs added for the analysis of the shells (methods run: r²SCAN) used 4.8 vCPU-minutes.", "Of these, the runs added for the analysis of the band edges (methods run: r²SCAN) used 3.7 vCPU-minutes.", "A calculation may also rest on runs that weren't added for it."]}}